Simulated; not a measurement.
{"guest": "P", "face": "δ-Ni₂Si(100)", "about": "P in place of Ni, from the face inwards. That bears on whether it gathers at the face of a growing film of Ni2Si, or is buried in it. The face was cut from the crystal with a = 5.02, b = 3.71, c = 7.04 Å, with Ni outermost.", "method": "Plane-wave PAW DFT in VASP 6.6.1, with its usual datasets at 450 eV. rev-vdW-DF2 made the structures, from the proposals of the learned potential PET-MAD. RPBE, BEEF-vdW and r²SCAN+rVV10 are single points on those, with all lengths scaled to each one's own lattice. The face is an ideal one, in a small cell with no other defect, and energies are electronic unless they say otherwise. The slab is Ni40Si20, 11.9 Å thick with its lowest 24 atoms held, in a cell of 0.52 nm² by 25.6 Å. Its k-mesh is 3×3 for structures and 4×5 shifted for energies, which are extrapolated from a Gaussian smearing of 0.2 eV, and have a dipole correction. The slab's runs have no spin, and each state was tested for a magnet from one start in rev-vdW-DF2. As the clean slab relaxed, an atom moved by 0.44 Å from the ideal cut. Against rev-vdW-DF2's, lengths are +1.2% in RPBE, +0.7% in BEEF-vdW, -0.9% in r²SCAN+rVV10. The guest is counted from PH3 less 3/2 H2, in the gas, and the atom that it replaces from ferromagnetic solid Ni, which needn't be in equilibrium with this compound.", "search": "One Ni atom was replaced in each of 4 of its planes, which belong to 2 unlike sublattices. Energies are compared within each. At each site, PET-MAD relaxed 32 starts up to 1.5 Å off the site, and DFT the lowest one or two that stayed within 2.4 Å of it and left the other atoms on theirs. Any structure in which whole planes of the film had slid was set aside, even if lower, since these values are for the unfaulted film. The guest may be lower between the atoms, on top of the face, or where a neighbour has filled the site, none of which is sought here, and nor is any barrier.", "known_errors": ["Our check against measurements, mostly quoted ones, had only lone atoms in pure metals, with no halogen and only two on a lattice site. It added the interstitials' zero-point energies. For the deepest H's energy against the enthalpy of solution in the bulk, in 14 cases (H), rev-vdW-DF2 was off by a mean 0.11 eV (24% of their mean size), and by 21% in the changes between them, which met our mark. The first figure is 42% in RPBE, 52% in BEEF-vdW and 23% in r²SCAN+rVV10. For the face's state against the deepest, beside the enthalpy of segregation, in 15 cases (C, S, Si and H), rev-vdW-DF2 was off by a mean 0.29 eV (23% of their mean size), and by 56% in the changes between them, which missed our mark. The first figure is 25% in RPBE, 25% in BEEF-vdW and 30% in r²SCAN+rVV10. Those on a lattice site were off by 0.70 eV (50%) and 0.75 eV (79%), against measurements that we had marked beforehand as weak.", "In random samples, the differences between a case's states and tops moved by a mean 0.01 eV (1% of their mean size) and at most 0.10 eV, in 174 cases, with two more k-points each way in rev-vdW-DF2. Lone atoms' formation energies then moved by a mean 0.01 eV (1% of their mean size) and at most 0.14 eV, in 171 cases. The Bader charges' grid wasn't tested.", "Our DFT code, a second code with its own datasets, differed on the energies between states and tops by a mean 0.02 eV (1% of their mean size) and at most 0.14 eV, in 122 cases, and in r²SCAN+rVV10 by a mean 0.02 eV (1% of their mean size) and at most 0.15 eV, in 122 cases. It didn't repeat the formation energies.", "On lattice sites, a larger slab moved those differences in rev-vdW-DF2 by a mean 0.11 eV (13% of their mean size) and at most 0.53 eV, in 18 cases, and the formation energies by a mean 0.09 eV (5% of their mean size) and at most 0.59 eV, in 20 cases.", "Between the atoms, a larger slab moved those differences in rev-vdW-DF2 by a mean 0.08 eV (4% of their mean size) and at most 0.37 eV, in 9 cases, and the formation energies by a mean 0.05 eV (4% of their mean size) and at most 0.20 eV, in 9 cases.", "With three times the starts, on the same potential, 1 of 119 states and 1 of 15 tops were new or over 0.05 eV lower."], "sites": [{"site_under_the_outermost_atoms_Å": 0.0, "sublattice": "A", "the_guest_lies": "in the site", "formation_energy_eV": {"rev-vdW-DF2": -0.44, "RPBE": 0.0, "BEEF-vdW": -0.3, "r²SCAN+rVV10": -0.43, "range": "0.44 eV, 150% of their mean size", "signs": "too near zero to tell"}, "energy_over_that_at_4.4_Å_eV": {"rev-vdW-DF2": -2.33, "RPBE": -2.31, "BEEF-vdW": -2.38, "r²SCAN+rVV10": -2.72, "range": "0.41 eV, 17% of their mean size", "signs": "agree"}, "in_rev-vdW-DF2": {"move_off_the_site_Å": 0.12, "height_over_the_clean_face's_outermost_atoms_Å": 0.01, "nearest_neighbours_Å": {"Ni": [2.4, 2.41, 2.42, 2.51], "Si": [2.49, 2.5, 2.5]}, "bader_charge_e": -0.42, "largest_move_of_a_film_atom_Å": 0.39, "it_and_its_neighbours_Å": "P 0.00 0.00 0.01; Ni 0.50 0.26 -2.32; Ni -1.74 1.08 -1.26; Ni -0.08 -2.05 -1.26; Si -2.10 -1.11 -0.75; Si 0.21 2.29 -0.96; Si 2.01 -1.12 -0.96; Ni 2.14 1.13 -0.64"}}, {"site_under_the_outermost_atoms_Å": 0.7, "sublattice": "B", "the_guest_lies": "in the site", "formation_energy_eV": {"rev-vdW-DF2": -0.04, "RPBE": 0.43, "BEEF-vdW": 0.12, "r²SCAN+rVV10": 0.02, "range": "0.47 eV, 308% of their mean size", "signs": "differ"}, "energy_over_that_at_3.8_Å_eV": {"rev-vdW-DF2": -0.58, "RPBE": -0.65, "BEEF-vdW": -0.71, "r²SCAN+rVV10": -0.61, "range": "0.13 eV, 20% of their mean size", "signs": "agree"}, "in_rev-vdW-DF2": {"move_off_the_site_Å": 0.66, "height_over_the_clean_face's_outermost_atoms_Å": -0.04, "nearest_neighbours_Å": {"Si": [2.36, 2.46, 2.46], "Ni": [2.37, 2.48, 2.48]}, "bader_charge_e": -0.64, "largest_move_of_a_film_atom_Å": 0.36, "it_and_its_neighbours_Å": "P 0.00 0.00 -0.04; Si 2.04 1.08 -0.55; Ni -2.10 -1.11 0.01; Si -0.32 -2.32 -0.80; Si -2.09 1.04 -0.80; Ni 1.47 -1.03 -1.75; Ni -0.02 1.80 -1.75"}}, {"site_under_the_outermost_atoms_Å": 3.8, "sublattice": "B", "the_guest_lies": "beside or over the vacancy, rather than in it", "formation_energy_eV": {"rev-vdW-DF2": 0.53, "RPBE": 1.07, "BEEF-vdW": 0.84, "r²SCAN+rVV10": 0.63, "range": "0.54 eV, 70% of their mean size", "signs": "agree"}, "in_rev-vdW-DF2": {"move_off_the_site_Å": 1.91, "height_over_the_clean_face's_outermost_atoms_Å": -1.87, "nearest_neighbours_Å": {"Ni": [2.19, 2.19, 2.2, 2.28, 2.28, 2.52], "Si": [2.44, 2.63, 2.63]}, "bader_charge_e": -0.39, "largest_move_of_a_film_atom_Å": 1.13, "it_and_its_neighbours_Å": "P 0.00 0.00 -1.87; Ni 0.09 -2.12 -2.42; Ni -1.70 1.27 -2.42; Ni 1.94 1.03 -1.97; Ni 1.57 -1.05 -0.60; Ni 0.02 1.89 -0.60; Si -0.49 -0.26 0.50; Ni -2.16 -1.14 -1.26; Si 2.04 -1.02 -3.17; Si 0.31 2.26 -3.17"}}, {"site_under_the_outermost_atoms_Å": 4.4, "sublattice": "A", "the_guest_lies": "in the site", "formation_energy_eV": {"rev-vdW-DF2": 1.89, "RPBE": 2.31, "BEEF-vdW": 2.08, "r²SCAN+rVV10": 2.29, "range": "0.42 eV, 20% of their mean size", "signs": "agree"}, "in_rev-vdW-DF2": {"move_off_the_site_Å": 0.41, "height_over_the_clean_face's_outermost_atoms_Å": -4.19, "nearest_neighbours_Å": {"Ni": [2.25, 2.38, 2.47, 2.47, 2.53, 2.53, 2.68], "Si": [2.58, 2.58, 2.58, 2.58]}, "bader_charge_e": -0.4, "largest_move_of_a_film_atom_Å": 0.25, "it_and_its_neighbours_Å": "P 0.00 0.00 -4.19; Ni -1.95 -1.03 -3.74; Ni -0.29 -0.15 -1.84; Ni 1.92 -1.02 -3.01; Ni 0.24 2.15 -3.01; Ni -2.00 1.03 -5.35; Ni -0.28 -2.24 -5.35; Si 1.75 -1.18 -5.67; Si 0.01 2.11 -5.67; Si -1.91 1.18 -2.91; Si -0.11 -2.24 -2.91; Ni -0.26 -0.14 -6.86"}}], "doubts": ["Some of these results are doubtful; see the notes after them."], "notes_on_the_results": {"doubts": ["The clean slab may be a magnet, as its test with spin gave no usable energy.", "The state at 0.0 Å isn't the lowest that was found. A structure with the guest over 2.4 Å from the site lies 0.12 eV lower, in rev-vdW-DF2 on the structures' mesh, and such structures weren't sought for themselves."]}, "run_times": ["rev-vdW-DF2 single points on a crystal at several volumes in VASP, 2 runs (1 to 12 atoms): 356 to 1,033 s each on 16 vCPUs (AMD EPYC).", "RPBE single points on a crystal at several volumes in VASP, 2 runs (1 to 12 atoms): 41 to 621 s each on 16 vCPUs (AMD EPYC).", "BEEF-vdW single points on a crystal at several volumes in VASP, 2 runs (1 to 12 atoms): 380 to 1,097 s each on 16 vCPUs (AMD EPYC).", "r²SCAN+rVV10 single points on a crystal at several volumes in VASP, 2 runs (1 to 12 atoms): 106 to 1,146 s each on 16 vCPUs (AMD EPYC).", "a search with the learned potential PET-MAD, 5 runs (60 atoms): 52 to 64 s each on 16 vCPUs (AMD EPYC, Intel Xeon).", "rev-vdW-DF2 relaxation of a slab in VASP, with the learned potential PET-MAD choosing the steps, 8 runs (60 atoms): 555 to 1,276 s each on 16 vCPUs (AMD EPYC, Intel Xeon).", "rev-vdW-DF2 single point on a slab in VASP, with Bader's charges by critic2, 6 runs (60 atoms): 431 to 682 s each on 16 vCPUs (AMD EPYC, Intel Xeon).", "RPBE, BEEF-vdW and r²SCAN+rVV10 single points on a slab in VASP, 5 runs (60 atoms): 2,429 to 3,356 s each on 16 vCPUs (AMD EPYC, Intel Xeon).", "rev-vdW-DF2 test for spin in VASP, 5 runs (60 atoms): 2,653 to 10,254 s each on 16 vCPUs (AMD EPYC).", "rev-vdW-DF2 relaxation of a molecule, and its single points in four functionals, in VASP, 2 runs (2 to 4 atoms): 132 to 197 s each on 16 vCPUs (AMD EPYC)."]}